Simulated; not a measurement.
{"formula": "V3Te4Se2", "space_group": "C2/m", "property": "plasma frequency and Fermi velocity", "method": {"name": "r²SCAN+rVV10", "program": "The DFT code and BoltzTraP2 26.3.1", "known_error": "In our tests on 28 metals, its plasma frequencies missed the measured ones by 13% in the median and were mostly too high, most of all in the magnets Fe and FeSn, at 1.7 and 2.6 times the measured."}, "notes": ["BoltzTraP2 interpolated the bands from 706 irreducible k-points. The sums over the Fermi surface are at 300 K, without spin–orbit coupling. The plasma frequency is Drude's, unscreened. All electrons are taken to have one mean free path λ, which isn't calculated. Correlations that make electrons heavier are left out.", "These are the figures of the magnetic order that is given, and can change much with that order.", "The remaining notes are on the crystal's structure and ground state.", "Without a U, r²SCAN+rVV10 can turn an insulating sulfide or selenide with moments into a metal, as r²SCAN did GaV₄S₈ in our tests, though most such metals had no gap in HSE06 either.", "r²SCAN+rVV10 can give a metal moments that are too large, or that the real one lacks, and can choose the wrong order.", "r²SCAN's large moments on V made several metals' volumes over 5% too large in our tests."], "caution": "The crystal's structure or ground state is in some doubt; see the notes after the results.", "structure": {"cell": {"a": 14.376, "b": 3.684, "c": 8.616, "beta": 105.41}, "sites": [["V", "2a", 0, 0, 0], ["V", "4i", 0.3606, 0, 0.7036], ["Te", "4i", 0.2913, 0, 0.3713], ["Te", "4i", 0.3598, 0, 0.0028], ["Se", "4i", 0.027, 0, 0.3031]], "relaxed_in": "r²SCAN+rVV10", "starting_structure": "a calculated one, made by putting other elements into a structure from the Materials Project or the Crystallography Open Database and relaxing it with the learned potential PET-OMat"}, "values": {"plasma_frequency_eV": 2.37, "rms_fermi_velocity_1e5_m_per_s": 3.99, "resistivity_times_mean_free_path_1e-16_ohm_m2": 38.4, "lowest_plasma_frequency_eV": 1.18, "highest_plasma_frequency_eV": 3.05, "resistivity_times_mean_free_path_along_best_axis_1e-16_ohm_m2": 24.2, "resistivity_times_mean_free_path_along_worst_axis_1e-16_ohm_m2": 111, "spin_polarisation_of_current_percent": -26}, "ground_state": {"method": "r²SCAN+rVV10", "program": "dft", "energy_above_hull_meV_per_atom": 95, "magnetic_order": "ferromagnetic", "kind_of_order_is_decided_in_this_method": false}, "notes_on_the_results": {"notes": ["The plasma frequency is 3.05 eV along b, 2.49 along c and 1.18 normal to the bc plane, with a root mean square of 2.37.", "The resistivity times λ is 24.2 × 10⁻¹⁶ Ω m² along b, 35.9 along c and 111 normal to the bc plane, with a harmonic mean of 38.4.", "The mean plasma frequency is 1.44 eV for the majority spin and 1.88 eV for the minority spin, which add in squares. In these sums the two spins have 0.22 and 0.11 states per eV and atom, with root-mean-square velocities of 2.99 and 5.41 × 10⁵ m/s. With one relaxation time, the current's spin polarisation is 26%, in favour of the minority spin.", "The remaining notes are on the crystal's structure and ground state.", "The magnetic order is undecided, since the lowest states are too close to rank with confidence."]}, "run_times": {"this_property": ["r²SCAN+rVV10 single point with band energies, 5 runs (9 atoms, 480 k-points, spin-polarised): from 31 s (bands at 111 k-points) to 59 s (bands at 262 k-points) on 16 vCPUs (AMD EPYC), summing to 3.9 min.", "BoltzTraP2, band interpolation and Boltzmann transport, 3 runs (9 atoms): from 4 s (10 bands, 111 irreducible k-points) to 8 s (10 bands, 706 irreducible k-points) on 4 vCPUs (AMD EPYC), summing to 18 s.", "Together these used 64 vCPU-minutes."]}}